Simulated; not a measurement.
{"formula": "Cu5Au2Zn5", "space_group": "C2/m", "property": "electric field gradients and quadrupole couplings", "method": {"name": "r²SCAN", "program": "dft", "known_error": "These runs use's own PAW data, which differ from the ground state's."}, "notes": ["The gradients are for atoms at rest. Vzz is the tensor's principal value of largest size. A coupling is the size of eQVzz/h, for the isotope's tabulated quadrupole moment Q (Stone, IAEA, INDC(NDS)-0833, 2021). A site's number counts its element's sites in the structure's order.", "Spin–orbit coupling is left out, which can move the gradients at and beside Au. In our tests it moved some heavy elements' by next to nothing, and Bi's in Bi₂Se₃ by over half."], "caution": "Some of these results are doubtful; see the notes after them.", "structure": {"cell": {"a": 11.691, "b": 3.582, "c": 8.62, "beta": 117.05}, "sites": [["Cu", "2a", 0, 0, 0], ["Cu", "4i", 0.1703, 0, 0.5021], ["Cu", "4i", 0.244, 0, 0.2566], ["Au", "4i", 0.0851, 0, 0.7551], ["Zn", "2d", 0, 0.5, 0.5], ["Zn", "4i", 0.3347, 0, 0.9869], ["Zn", "4i", 0.4066, 0, 0.74]], "relaxed_in": "r²SCAN", "starting_structure": "a calculated one from the Alexandria database"}, "values": {"sites": {"Cu1": {"Vzz_1e21_V_per_m2": 2.2, "asymmetry": 0.5, "isotope": "63Cu", "quadrupole_coupling_size_MHz": 11.7, "highest_NQR_line_MHz": 6.1}, "Cu2": {"Vzz_1e21_V_per_m2": -0.79, "asymmetry": 0.87, "isotope": "63Cu", "quadrupole_coupling_size_MHz": 4.18, "highest_NQR_line_MHz": 2.34}, "Cu3": {"Vzz_1e21_V_per_m2": -0.62, "asymmetry": 0.84, "isotope": "63Cu", "quadrupole_coupling_size_MHz": 3.32, "highest_NQR_line_MHz": 1.84}, "Au": {"Vzz_1e21_V_per_m2": 9.61, "asymmetry": 0.45, "Vzz_axis": "along b", "isotope": "197Au", "quadrupole_coupling_size_MHz": 127, "highest_NQR_line_MHz": 65.7}, "Zn1": {"Vzz_1e21_V_per_m2": 1.39, "asymmetry": 0.24, "isotope": "67Zn", "quadrupole_coupling_size_MHz": 4.11, "highest_NQR_line_MHz": 1.22}, "Zn2": {"Vzz_1e21_V_per_m2": 0.96, "asymmetry": 0.8, "isotope": "67Zn", "quadrupole_coupling_size_MHz": 2.82, "highest_NQR_line_MHz": 0.771}, "Zn3": {"Vzz_1e21_V_per_m2": 0.52, "asymmetry": 0.87, "isotope": "67Zn", "quadrupole_coupling_size_MHz": 1.53, "highest_NQR_line_MHz": 0.413}}}, "ground_state": {"method": "r²SCAN", "program": "dft", "energy_above_hull_meV_per_atom": 12, "magnetic_order": "none"}, "notes_on_the_results": {"notes": ["By Löwdin's projections in the DFT code, Au's d orbitals hold 9.76 electrons, and dxy + dx²−y² − (dxz + dyz)/2 − dz² is 0.00, with z along the axis of Vzz. These counts move charge from anions to cations, so they compare only between sites with like neighbours, and to about 0.03 electron. A positive imbalance makes Vzz more positive, but uneven p orbitals, which aren't counted, often outweigh it.", "The gradient at Au is less sure than the known error says. Those of linear gold(I) were 11 to 38% too small, and those of square-planar gold(III) up to 1.9 mm/s off, most of all where the measured one is near zero.", "At Cu1, Cu2, Cu3, Zn1, Zn2 and Zn3, a coarser mesh of k-points may change the gradient by up to a quarter, or by 0.04 × 10²¹ V/m² where it is small.", "Where the asymmetry is near 1, Vzz's sign and axis say little.", "The remaining notes are on the crystal's structure and ground state.", "The crystal's relaxation moved far from the starting structure."]}, "run_times": {"this_property": ["r²SCAN single point with electric field gradients (12 atoms, 1,152 k-points): 24 s on 16 vCPUs (Intel Xeon).", "r²SCAN single point with electric field gradients on a coarser k-mesh as a check (12 atoms, 675 k-points): 86 s on 4 vCPUs (Intel Xeon).", "r²SCAN single point (12 atoms, 600 k-points): 29 s on 16 vCPUs (AMD EPYC).", "Together these used 20 vCPU-minutes."]}}